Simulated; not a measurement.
{"formula": "BaSiB2Se6", "space_group": "P1", "property": "second-order optical susceptibility", "method": {"name": "r²SCAN perturbation theory to third order, for the electrons at low frequency with the ions held", "program": "The DFT code, with our own scripts for the figures over directions", "known_error": "In our tests on 17 crystals with gaps over 1.5 eV in r²SCAN, a main entry was typically 15% from the one measured with infrared light and at worst 3 times it, in NaNO₂, and small entries were far rougher."}, "notes": ["The response has local fields but no excitons, and keeps r²SCAN's own gap, which is about 2.7 eV on its k-mesh, though a mesh can miss the band edges.", "d is half of χ⁽²⁾, in Voigt's notation with x along a and y in the plane of a and b. Symmetry, and Kleinman's at low frequency, gives the entries that aren't listed, and all change sign in the inverted crystal.", "A powder's d is Kurtz and Perry's root mean square over orientations, which ignores phase matching. The largest d is a size, without its sign.", "The remaining notes are on the crystal's structure and ground state.", "The gap in r²SCAN is typically 20 to 30% too narrow, by our tests."], "structure": {"cell": {"a": 6.141, "b": 6.246, "c": 6.328, "alpha": 102.12, "beta": 98.9, "gamma": 100.71}, "sites": [["Ba", "1a", 0, 0, 0], ["Si", "1a", 0.4552, 0.2033, 0.5976], ["B", "1a", 0.1884, 0.609, 0.4348], ["B", "1a", 0.6118, 0.468, 0.195], ["Se", "1a", 0.1268, 0.3177, 0.5481], ["Se", "1a", 0.3087, 0.5653, 0.1497], ["Se", "1a", 0.3971, 0.8675, 0.696], ["Se", "1a", 0.5681, 0.1563, 0.2666], ["Se", "1a", 0.7277, 0.4254, 0.895], ["Se", "1a", 0.8834, 0.7137, 0.3986]], "relaxed_in": "r²SCAN", "starting_structure": "a guess, made by putting other elements into another crystal's structure, and relaxing or resizing it with learned potentials"}, "values": {"powder_d_pm_per_V": 18.9, "largest_d_with_pump_and_harmonic_polarised_alike_pm_per_V": 30.0, "light_polarised_for_that_d": "at θ = 84° from z and φ = −96° from x", "d_pm_per_V": {"d22": -28.6, "d11": -18.6, "d13": 15.8, "d16": 11.1, "d33": -10.2, "d31": -7.63, "d12": -5.0, "d32": 3.65, "d23": 3.62, "d14": 3.15}, "refractive_indices_for_light_polarised": {"at θ = 68° from z and φ = 162° from x": 2.48, "at θ = 71° from z and φ = −100° from x": 2.499, "at θ = 29° from z and φ = 27° from x": 2.577}, "miller_ratio_pm_per_V": 0.124}, "ground_state": {"method": "r²SCAN", "program": "dft", "energy_above_hull_meV_per_atom": 10, "magnetic_order": "none"}, "notes_on_the_results": {"notes": ["Miller's ratio is the powder's d over the cube of the mean linear susceptibility. The run bounds its own numerical error at 0.03 pm/V in an entry of d."]}, "run_times": {"this_property": ["r²SCAN DFPT Raman tensors and χ⁽²⁾ with their ground state (10 atoms, 4×4×4 k-mesh, further k-points of its own for the field's response): 3.7 min on 16 vCPUs (AMD EPYC)."]}}